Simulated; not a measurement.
{"series": "Core levels after adsorption of Si2Cl6 on hydroxylated HfO₂", "what_changes": "its form and face", "about": "These values are gathered from the members' own records, and the series may have further members that aren't given here. A pair of members is compared in the methods that have both. The methods disagree on it if two put it in opposite orders, each by more than any stated margin, and it's otherwise too close to tell if one is within that margin. Signs are counted likewise. A percentage is null where the mean size is within the margin. Agreement between methods doesn't show that they're right.", "quantities": [{"quantity": "Si 2p3/2 binding energy from the clean face's vacuum level, in eV", "methods_and_checks": ["Plane-wave PAW DFT in VASP 6.6.1, as the difference of total energies with and without a core hole, corrected on a surface for the hole's periodic images. Each functional takes the same structure, which r²SCAN+rVV10 in our DFT code relaxed, mostly from a learned potential's proposal. Each element's binding energies are tied to one measured line, so the functionals' agreement on their size shows little, and it's their changes between members that test them. The runs have a frozen core, and on our test molecules r²SCAN's 2p shifts of Al, Si, P and S were on average 6 to 7% larger than all-electron PySCF's, by up to 0.6 eV, and some metals' were off by as large a share or more. A small shift whose initial- and final-state parts nearly cancel can be off by a larger one. A member with unlike atoms of an element gives the sort that its note names. Unless the quantity names an element, that atom can be of another element from one member to the next, as the one that binds comes first. Outside metals each face has its own zero, its vacuum level, so a change of binding energy between faces includes that of their potentials, and spectra wouldn't show it as it stands. Members can differ in their site and coverage, and their own records have the known errors."], "members": [{"member": "hydroxylated monoclinic HfO₂(-111), with 2.3 terminal OH and 2.3 bridging OH per nm²", "note": "2p3/2 of Si in Si2Cl6, bonded to 3 Cl and Si, and to 2 O of the surface; its own record has a doubt; its sort is unchecked against measurements", "r²SCAN": 107.27, "HSE06": 107.44, "PBEsol": 107.08}, {"member": "amorphous HfO₂ with 6.7 OH per nm²", "note": "2p3/2 of Si in Si2Cl6, bonded to 3 Cl and Si, and to 2 O of the surface; its sort is unchecked against measurements", "r²SCAN": 106.95, "HSE06": 107.12, "PBEsol": 106.75}], "agreement": {"margin": 0.1, "all methods": {"on_each_member's_sign": {"agree": 2, "disagree": 0}, "on_each_pair's_order": {"agree": 1, "disagree": 0}}, "HSE06 against r²SCAN": {"on_each_member's_sign": {"agree": 2, "disagree": 0}, "on_each_pair's_order": {"agree": 1, "disagree": 0}, "mean_difference": 0.17, "mean_absolute_difference_as_percent_of_the_mean_size": 0.2, "mean_absolute_difference_in_changes_between_members_as_percent_of_their_mean_size": 0.0}, "PBEsol against r²SCAN": {"on_each_member's_sign": {"agree": 2, "disagree": 0}, "on_each_pair's_order": {"agree": 1, "disagree": 0}, "mean_difference": -0.195, "mean_absolute_difference_as_percent_of_the_mean_size": 0.2, "mean_absolute_difference_in_changes_between_members_as_percent_of_their_mean_size": 3.1}}}, {"quantity": "shift from free Si2Cl6's Si bonded to 3 Cl and Si, in eV", "methods_and_checks": ["Plane-wave PAW DFT in VASP 6.6.1, as the difference of total energies with and without a core hole, corrected on a surface for the hole's periodic images. Each functional takes the same structure, which r²SCAN+rVV10 in our DFT code relaxed, mostly from a learned potential's proposal. Each element's binding energies are tied to one measured line, so the functionals' agreement on their size shows little, and it's their changes between members that test them. The runs have a frozen core, and on our test molecules r²SCAN's 2p shifts of Al, Si, P and S were on average 6 to 7% larger than all-electron PySCF's, by up to 0.6 eV, and some metals' were off by as large a share or more. A small shift whose initial- and final-state parts nearly cancel can be off by a larger one. A member with unlike atoms of an element gives the sort that its note names. Unless the quantity names an element, that atom can be of another element from one member to the next, as the one that binds comes first. Outside metals each face has its own zero, its vacuum level, so a change of binding energy between faces includes that of their potentials, and spectra wouldn't show it as it stands. Members can differ in their site and coverage, and their own records have the known errors."], "members": [{"member": "hydroxylated monoclinic HfO₂(-111), with 2.3 terminal OH and 2.3 bridging OH per nm²", "note": "2p3/2 of Si in Si2Cl6, bonded to 3 Cl and Si, and to 2 O of the surface; counted from free Si2Cl6's Si bonded to 3 Cl and Si; its own record has a doubt; its sort is unchecked against measurements", "r²SCAN": -1.92, "HSE06": -1.86, "PBEsol": -1.97}, {"member": "amorphous HfO₂ with 6.7 OH per nm²", "note": "2p3/2 of Si in Si2Cl6, bonded to 3 Cl and Si, and to 2 O of the surface; counted from free Si2Cl6's Si bonded to 3 Cl and Si; its sort is unchecked against measurements", "r²SCAN": -2.23, "HSE06": -2.18, "PBEsol": -2.3}], "agreement": {"margin": 0.1, "all methods": {"on_each_member's_sign": {"agree": 2, "disagree": 0}, "on_each_pair's_order": {"agree": 1, "disagree": 0}}, "HSE06 against r²SCAN": {"on_each_member's_sign": {"agree": 2, "disagree": 0}, "on_each_pair's_order": {"agree": 1, "disagree": 0}, "mean_difference": 0.055, "mean_absolute_difference_as_percent_of_the_mean_size": 2.7, "mean_absolute_difference_in_changes_between_members_as_percent_of_their_mean_size": 3.2}, "PBEsol against r²SCAN": {"on_each_member's_sign": {"agree": 2, "disagree": 0}, "on_each_pair's_order": {"agree": 1, "disagree": 0}, "mean_difference": -0.06, "mean_absolute_difference_as_percent_of_the_mean_size": 2.9, "mean_absolute_difference_in_changes_between_members_as_percent_of_their_mean_size": 6.5}}}, {"quantity": "Cl 2p3/2 binding energy from the clean face's vacuum level, in eV", "methods_and_checks": ["Plane-wave PAW DFT in VASP 6.6.1, as the difference of total energies with and without a core hole, corrected on a surface for the hole's periodic images. Each functional takes the same structure, which r²SCAN+rVV10 in our DFT code relaxed, mostly from a learned potential's proposal. Each element's binding energies are tied to one measured line, so the functionals' agreement on their size shows little, and it's their changes between members that test them. The runs have a frozen core, and on our test molecules r²SCAN's 2p shifts of Al, Si, P and S were on average 6 to 7% larger than all-electron PySCF's, by up to 0.6 eV, and some metals' were off by as large a share or more. A small shift whose initial- and final-state parts nearly cancel can be off by a larger one. A member with unlike atoms of an element gives the sort that its note names. Unless the quantity names an element, that atom can be of another element from one member to the next, as the one that binds comes first. Outside metals each face has its own zero, its vacuum level, so a change of binding energy between faces includes that of their potentials, and spectra wouldn't show it as it stands. Members can differ in their site and coverage, and their own records have the known errors."], "members": [{"member": "hydroxylated monoclinic HfO₂(-111), with 2.3 terminal OH and 2.3 bridging OH per nm²", "note": "2p3/2 of Cl in Si2Cl6, bonded to Si, and to Hf of the surface; its own record has a doubt; its sort is unchecked against measurements", "r²SCAN": 203.58, "HSE06": 203.59, "PBEsol": 203.59}, {"member": "amorphous HfO₂ with 6.7 OH per nm²", "note": "2p3/2 of Cl in Si2Cl6, bonded to Si, and to Hf of the surface; its sort is unchecked against measurements", "r²SCAN": 202.87, "HSE06": 202.88, "PBEsol": 202.87}], "agreement": {"margin": 0.1, "all methods": {"on_each_member's_sign": {"agree": 2, "disagree": 0}, "on_each_pair's_order": {"agree": 1, "disagree": 0}}, "HSE06 against r²SCAN": {"on_each_member's_sign": {"agree": 2, "disagree": 0}, "on_each_pair's_order": {"agree": 1, "disagree": 0}, "mean_difference": 0.01, "mean_absolute_difference_as_percent_of_the_mean_size": 0.0, "mean_absolute_difference_in_changes_between_members_as_percent_of_their_mean_size": 0.0}, "PBEsol against r²SCAN": {"on_each_member's_sign": {"agree": 2, "disagree": 0}, "on_each_pair's_order": {"agree": 1, "disagree": 0}, "mean_difference": 0.005, "mean_absolute_difference_as_percent_of_the_mean_size": 0.0, "mean_absolute_difference_in_changes_between_members_as_percent_of_their_mean_size": 1.4}}}, {"quantity": "shift from free Si2Cl6's Cl bonded to Si, in eV", "methods_and_checks": ["Plane-wave PAW DFT in VASP 6.6.1, as the difference of total energies with and without a core hole, corrected on a surface for the hole's periodic images. Each functional takes the same structure, which r²SCAN+rVV10 in our DFT code relaxed, mostly from a learned potential's proposal. Each element's binding energies are tied to one measured line, so the functionals' agreement on their size shows little, and it's their changes between members that test them. The runs have a frozen core, and on our test molecules r²SCAN's 2p shifts of Al, Si, P and S were on average 6 to 7% larger than all-electron PySCF's, by up to 0.6 eV, and some metals' were off by as large a share or more. A small shift whose initial- and final-state parts nearly cancel can be off by a larger one. A member with unlike atoms of an element gives the sort that its note names. Unless the quantity names an element, that atom can be of another element from one member to the next, as the one that binds comes first. Outside metals each face has its own zero, its vacuum level, so a change of binding energy between faces includes that of their potentials, and spectra wouldn't show it as it stands. Members can differ in their site and coverage, and their own records have the known errors."], "members": [{"member": "hydroxylated monoclinic HfO₂(-111), with 2.3 terminal OH and 2.3 bridging OH per nm²", "note": "2p3/2 of Cl in Si2Cl6, bonded to Si, and to Hf of the surface; counted from free Si2Cl6's Cl bonded to Si; its own record has a doubt; its sort is unchecked against measurements", "r²SCAN": -2.88, "HSE06": -2.87, "PBEsol": -2.83}, {"member": "amorphous HfO₂ with 6.7 OH per nm²", "note": "2p3/2 of Cl in Si2Cl6, bonded to Si, and to Hf of the surface; counted from free Si2Cl6's Cl bonded to Si; its sort is unchecked against measurements", "r²SCAN": -3.59, "HSE06": -3.58, "PBEsol": -3.55}], "agreement": {"margin": 0.1, "all methods": {"on_each_member's_sign": {"agree": 2, "disagree": 0}, "on_each_pair's_order": {"agree": 1, "disagree": 0}}, "HSE06 against r²SCAN": {"on_each_member's_sign": {"agree": 2, "disagree": 0}, "on_each_pair's_order": {"agree": 1, "disagree": 0}, "mean_difference": 0.01, "mean_absolute_difference_as_percent_of_the_mean_size": 0.3, "mean_absolute_difference_in_changes_between_members_as_percent_of_their_mean_size": 0.0}, "PBEsol against r²SCAN": {"on_each_member's_sign": {"agree": 2, "disagree": 0}, "on_each_pair's_order": {"agree": 1, "disagree": 0}, "mean_difference": 0.045, "mean_absolute_difference_as_percent_of_the_mean_size": 1.4, "mean_absolute_difference_in_changes_between_members_as_percent_of_their_mean_size": 1.4}}}, {"quantity": "shift from the substrate's own line, of a surface atom that the species has changed, in eV", "methods_and_checks": ["Plane-wave PAW DFT in VASP 6.6.1, as the difference of total energies with and without a core hole, corrected on a surface for the hole's periodic images. Each functional takes the same structure, which r²SCAN+rVV10 in our DFT code relaxed, mostly from a learned potential's proposal. Each element's binding energies are tied to one measured line, so the functionals' agreement on their size shows little, and it's their changes between members that test them. The runs have a frozen core, and on our test molecules r²SCAN's 2p shifts of Al, Si, P and S were on average 6 to 7% larger than all-electron PySCF's, by up to 0.6 eV, and some metals' were off by as large a share or more. A small shift whose initial- and final-state parts nearly cancel can be off by a larger one. A member with unlike atoms of an element gives the sort that its note names. Unless the quantity names an element, that atom can be of another element from one member to the next, as the one that binds comes first. Outside metals each face has its own zero, its vacuum level, so a change of binding energy between faces includes that of their potentials, and spectra wouldn't show it as it stands. Members can differ in their site and coverage, and their own records have the known errors."], "members": [{"member": "hydroxylated monoclinic HfO₂(-111), with 2.3 terminal OH and 2.3 bridging OH per nm²", "note": "4f7/2 of surface Hf bonded to 7 O, and to Cl of the species; its own record has a doubt; its sort is unchecked against measurements", "r²SCAN": 0.25, "HSE06": 0.26, "PBEsol": 0.2}, {"member": "amorphous HfO₂ with 6.7 OH per nm²", "note": "4f7/2 of surface Hf bonded to 6 O, and to Cl of the species; its sort is unchecked against measurements", "r²SCAN": 0.54, "HSE06": 0.58, "PBEsol": 0.48}], "agreement": {"margin": 0.1, "all methods": {"on_each_member's_sign": {"agree": 2, "disagree": 0}, "on_each_pair's_order": {"agree": 1, "disagree": 0}}, "HSE06 against r²SCAN": {"on_each_member's_sign": {"agree": 2, "disagree": 0}, "on_each_pair's_order": {"agree": 1, "disagree": 0}, "mean_difference": 0.025, "mean_absolute_difference_as_percent_of_the_mean_size": 6.3, "mean_absolute_difference_in_changes_between_members_as_percent_of_their_mean_size": 10.3}, "PBEsol against r²SCAN": {"on_each_member's_sign": {"agree": 2, "disagree": 0}, "on_each_pair's_order": {"agree": 1, "disagree": 0}, "mean_difference": -0.055, "mean_absolute_difference_as_percent_of_the_mean_size": 13.9, "mean_absolute_difference_in_changes_between_members_as_percent_of_their_mean_size": 3.4}}}]}